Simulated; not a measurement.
{"formula": "Ba3In(BO3)3", "space_group": "R-3", "property": "Seebeck coefficient against doping and temperature", "of": {"carriers": "holes"}, "method": {"name": "Boltzmann equation at a constant relaxation time, on r²SCAN's bands with spin–orbit coupling", "program": "The DFT code and BoltzTraP2 26.3.1", "known_error": "In our only tests with gaps over 1 eV in r²SCAN, on three oxides and TiCoSb, whose gaps reach 2.2 eV, it fell short of all 14 measured coefficients, typically by a third."}, "notes": ["BoltzTraP2 interpolated the bands from 77 k-points that symmetry leaves distinct, and misses further points near the edges by about 2 meV.", "Each mass is that of one parabolic band with as many holes and the same conductivity or Seebeck coefficient.", "The values without an axis are for grains of all orientations side by side.", "While one sign of carrier conducts, the coefficient depends on how the relaxation time changes with energy, and not on its length. The second set of values has scattering in proportion to the density of states, which in doped crystals missed measurements by more, nearly always falling short, and sometimes had the wrong sign.", "Doping only moves the Fermi level in the static crystal's bands, which is crude at 10²¹ per cm³. Phonon drag and polarons are left out, and whether the crystal can be so doped or so heated isn't calculated.", "The remaining notes are on the crystal's structure and ground state.", "The gap in r²SCAN is typically 20 to 30% too narrow, by our tests."], "caution": "Some of these results are doubtful; see the notes after them.", "values": {"net_doping_per_cm3": [1e+18, 1e+19, 1e+20, 1e+21], "seebeck_coefficient_microvolt_per_K": {"300 K": [798, 600, 401, 203], "600 K": [828, 630, 431, 230], "900 K": [845, 647, 448, 247]}, "seebeck_coefficient_with_scattering_by_density_of_states_microvolt_per_K": {"300 K": [803, 605, 408, 217], "600 K": [841, 642, 444, 242], "900 K": [855, 657, 458, 257]}, "seebeck_coefficient_by_axis_microvolt_per_K": {"a": {"300 K": [799, 601, 402, 204], "600 K": [828, 630, 431, 229], "900 K": [843, 644, 446, 244]}, "c": {"300 K": [793, 594, 396, 198], "600 K": [831, 632, 434, 233], "900 K": [856, 658, 459, 260]}}, "conductivity_over_relaxation_time_1e18_per_ohm_m_s": {"300 K": [0.002, 0.02, 0.2, 1.9], "600 K": [0.0016, 0.016, 0.16, 1.5], "900 K": [0.0013, 0.013, 0.13, 1.2]}, "conductivity_over_relaxation_time_by_axis_1e18_per_ohm_m_s": {"a": {"300 K": [0.0025, 0.025, 0.24, 2.3], "600 K": [0.0019, 0.019, 0.19, 1.8], "900 K": [0.0015, 0.015, 0.15, 1.5]}, "c": {"300 K": [0.0011, 0.011, 0.11, 1.0], "600 K": [0.00084, 0.0084, 0.083, 0.8], "900 K": [0.0007, 0.007, 0.07, 0.67]}}, "fermi_level_below_the_valence_band_top_eV": {"300 K": [-0.19, -0.13, -0.07, 0.0], "600 K": [-0.42, -0.3, -0.18, -0.05], "900 K": [-0.66, -0.48, -0.3, -0.11]}, "conductivity_mass_in_electron_masses": {"300 K": [14, 14, 14, 15], "600 K": [18, 18, 18, 19], "900 K": [22, 22, 22, 23]}, "seebeck_mass_in_electron_masses": {"300 K": [11, 11, 11, 9.8], "600 K": [6.7, 6.7, 6.6, 6.2], "900 K": [5.1, 5.1, 5.1, 4.8]}, "highest_power_factor_over_relaxation_time_1e10_W_per_m_K2_s": {"300 K": 7.8, "600 K": 7.9, "900 K": 7.4}, "doping_at_that_power_factor_per_cm3": {"300 K": 1e+21, "600 K": 1e+21, "900 K": 1e+21}, "seebeck_coefficient_at_that_power_factor_microvolt_per_K": {"300 K": 203, "600 K": 230, "900 K": 247}, "gap_of_these_bands_eV": 4.36}, "structure": {"cell": {"a": 12.781, "c": 9.401}, "sites": [["Ba", "18f", 0.0388, 0.4701, 0.3055], ["In", "3a", 0, 0, 0], ["In", "3b", 0, 0, 0.5], ["B", "18f", 0.0553, 0.1864, 0.235], ["O", "18f", 0.0114, 0.2579, 0.1866], ["O", "18f", 0.032, 0.8834, 0.1451], ["O", "18f", 0.0496, 0.1621, 0.3799]], "relaxed_in": "r²SCAN", "starting_structure": "a calculated one from the Materials Project"}, "ground_state": {"method": "r²SCAN", "program": "dft", "energy_above_hull_meV_per_atom": 0, "magnetic_order": "none"}, "notes_on_the_results": {"notes": ["The holes are so heavy that they may hop rather than move in bands, which the calculation assumes.", "The bands have a gap of 4.36 eV, against a gap of 4.36 eV without spin–orbit coupling.", "Within 0.3 eV of their top, the valence bands have maxima at the zone-boundary point k = (0, 1, 0.5) (one valley), at the zone-boundary point k = (0, 1, 0.5) (one valley, 0.03 eV lower), at Γ (one valley, 0.19 eV lower), at the zone-boundary point k = (0, 1, 0.5) (one valley, 0.23 eV lower) and further off at other points. Here k is in the reciprocal axes of the conventional cell. Valleys with a barrier of under 15 meV between them count as one.", "The highest power factor is sought among the dopings of 10¹⁷ to 10²¹ per cm³ that give the coefficient the carriers' own sign, and leave the Fermi level within 0.5 eV of the gap. At 300, 600 and 900 K it is still rising at one of those limits."]}, "run_times": {"this_property": ["r²SCAN+SOC single point with band energies, 3 runs (32 atoms, 3×3×3 k-mesh): from 18 s (bands at 19 k-points) to 73 s (bands at 82 k-points) on 16 vCPUs (AMD EPYC), summing to 2.0 min.", "BoltzTraP2, band interpolation and Boltzmann transport (32 atoms, 18 bands, 77 irreducible k-points): 6 s on 4 vCPUs (Intel Xeon).", "BoltzTraP2, band interpolation and search for valleys (32 atoms, 18 bands, 77 irreducible k-points): 2 s on 4 vCPUs (Intel Xeon).", "Together these used 32 vCPU-minutes."]}}